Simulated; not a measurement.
{"formula": "La3Au2As4", "space_group": "C2/m", "property": "electric field gradients and quadrupole couplings", "method": {"name": "r²SCAN+rVV10", "program": "dft", "known_error": "These runs use's own PAW data, which differ from the ground state's."}, "notes": ["The gradients are for atoms at rest. Vzz is the tensor's principal value of largest size. A coupling is the size of eQVzz/h, for the isotope's tabulated quadrupole moment Q (Stone, IAEA, INDC(NDS)-0833, 2021). A site's number counts its element's sites in the structure's order.", "Spin–orbit coupling is left out, which can move the gradients at and beside Au. In our tests it moved some heavy elements' by next to nothing, and Bi's in Bi₂Se₃ by over half."], "values": {"sites": {"La1": {"Vzz_1e21_V_per_m2": 8.6, "asymmetry": 0.07, "isotope": "139La", "quadrupole_coupling_size_MHz": 42.9, "highest_NQR_line_MHz": 9.18}, "La2": {"Vzz_1e21_V_per_m2": 6.51, "asymmetry": 0.11, "isotope": "139La", "quadrupole_coupling_size_MHz": 32.4, "highest_NQR_line_MHz": 6.94}, "Au": {"Vzz_1e21_V_per_m2": 18.9, "asymmetry": 0.62, "Vzz_axis": "at 85° to its shortest bond (to As)", "isotope": "197Au", "quadrupole_coupling_size_MHz": 250, "highest_NQR_line_MHz": 133}, "As1": {"Vzz_1e21_V_per_m2": -18.7, "asymmetry": 0.68, "isotope": "75As", "quadrupole_coupling_size_MHz": 141, "highest_NQR_line_MHz": 75.7}, "As2": {"Vzz_1e21_V_per_m2": 13.7, "asymmetry": 0.14, "isotope": "75As", "quadrupole_coupling_size_MHz": 103, "highest_NQR_line_MHz": 51.5}}}, "structure": {"cell": {"a": 14.033, "b": 4.197, "c": 8.887, "beta": 122.12}, "sites": [["La", "2a", 0, 0, 0], ["La", "4i", 0.3538, 0, 0.27], ["Au", "4i", 0.3385, 0, 0.6354], ["As", "4i", 0.0686, 0, 0.4089], ["As", "4i", 0.3239, 0, 0.9109]], "relaxed_in": "r²SCAN+rVV10", "starting_structure": "a calculated one from the Alexandria database"}, "ground_state": {"method": "r²SCAN+rVV10", "program": "dft", "energy_above_hull_meV_per_atom": 74, "magnetic_order": "none"}, "notes_on_the_results": {"notes": ["By Löwdin's projections in the DFT code, Au's d orbitals hold 9.63 electrons, and dxy + dx²−y² − (dxz + dyz)/2 − dz² is −0.07, with z along the axis of Vzz. These counts move charge from anions to cations, so they compare only between sites with like neighbours, and to about 0.03 electron. A positive imbalance makes Vzz more positive, but uneven p orbitals, which aren't counted, often outweigh it.", "The gradient at Au is less sure than the known error says. Those of linear gold(I) were 11 to 38% too small, and those of square-planar gold(III) up to 1.9 mm/s off, most of all where the measured one is near zero.", "At La1, La2, As1 and As2, a coarser mesh of k-points may change the gradient by up to a quarter, or by 0.04 × 10²¹ V/m² where it is small."]}, "run_times": {"this_property": ["r²SCAN+rVV10 single point with electric field gradients (9 atoms, 1,920 k-points): 68 s on 16 vCPUs (Intel Xeon).", "r²SCAN+rVV10 single point with electric field gradients on a coarser k-mesh as a check (9 atoms, 960 k-points): 3.3 min on 4 vCPUs (Intel Xeon).", "r²SCAN+rVV10 single point (9 atoms, 450 k-points): 20 s on 16 vCPUs (AMD EPYC).", "Together these used 37 vCPU-minutes."]}}